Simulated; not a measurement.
{"formula": "AgZn4Ga", "space_group": "C2/m", "property": "electric field gradients and quadrupole couplings", "method": {"name": "r²SCAN", "program": "dft", "known_error": "In our tests on 74 crystals, 83 quadrupole couplings of various elements lay typically 10% from the measured ones, and within 25% four times in five, though small ones can be far off."}, "notes": ["The gradients are for atoms at rest. Vzz is the tensor's principal value of largest size. A coupling is the size of eQVzz/h, for the isotope's tabulated quadrupole moment Q (Stone, IAEA, INDC(NDS)-0833, 2021). A site's number counts its element's sites in the structure's order."], "caution": "Some of these results are doubtful; see the notes after them.", "values": {"sites": {"Ag": {"Vzz_1e21_V_per_m2": 7.1, "asymmetry": 0.09}, "Zn1": {"Vzz_1e21_V_per_m2": 5.13, "asymmetry": 0.25, "isotope": "67Zn", "quadrupole_coupling_size_MHz": 15.1, "highest_NQR_line_MHz": 4.48}, "Zn2": {"Vzz_1e21_V_per_m2": 5.82, "asymmetry": 0.43, "isotope": "67Zn", "quadrupole_coupling_size_MHz": 17.2, "highest_NQR_line_MHz": 4.99}, "Ga": {"Vzz_1e21_V_per_m2": 8.7, "asymmetry": 0.11, "Vzz_axis": "at 90° to its shortest bond (to Zn)", "isotope": "69Ga", "quadrupole_coupling_size_MHz": 36.0, "highest_NQR_line_MHz": 18.0}}}, "structure": {"cell": {"a": 5.383, "b": 7.962, "c": 4.577, "beta": 107.51}, "sites": [["Ag", "2a", 0, 0, 0], ["Zn", "4g", 0, 0.3349, 0], ["Zn", "4h", 0, 0.1696, 0.5], ["Ga", "2d", 0, 0.5, 0.5]], "relaxed_in": "r²SCAN", "starting_structure": "a calculated one from the Alexandria database"}, "ground_state": {"method": "r²SCAN", "program": "dft", "energy_above_hull_meV_per_atom": 72, "magnetic_order": "none"}, "notes_on_the_results": {"notes": ["By Löwdin's projections, Ga's p orbital along the axis of Vzz holds 1.02 electrons, and the two across it 1.18 each on average. These counts move charge from anions to cations, so they compare only between sites with like neighbours, and to about 0.03 electron. In our tests an imbalance of under 0.2 electron followed the gradient poorly.", "At Ag, Zn1 and Zn2, a coarser mesh of k-points may change the gradient by up to a quarter, or by 0.04 × 10²¹ V/m² where it is small."]}, "run_times": {"this_property": ["r²SCAN single point with electric field gradients, 2 runs (6 atoms): 18 s (2,366 k-points) and 28 s (4,608 k-points) on 16 vCPUs (AMD EPYC).", "r²SCAN single point (6 atoms, 972 k-points): 40 s on 4 vCPUs (AMD EPYC).", "Together these used 15 vCPU-minutes."]}}